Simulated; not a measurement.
{"material": "amorphous InYO₃ on GaN", "family": "amorphous insulators on GaN and silicon carbide", "design": {"channel": "GaN", "host": "Y", "guest": "In", "share": 0.5, "nitrogen": 0}, "what": "one periodic stack of amorphous InYO₃ and GaN(0001), with two interfaces", "formula": "Ga120In22Y22H18N120O75", "method": "Quenched from the melt with the learned potential PET-MAD, and partly relaxed in r²SCAN with the channel's inner planes held. The barriers use this stack's line-up, HSE06 edges for the channel, and dielectric-dependent PBE0 edges for the vibrating glass. The channel is two mirrored halves, whose backs are capped with hydrogen and face each other across a gap.", "check_against_measurements": {"summary": "Barriers for holes were compared with 18 photoemission values from three groups, mostly of simple oxides on GaN. A change of insulator within one group's values was 0.63 eV off, against 1.03 eV for predicting no change, but among the metal oxides alone it was hardly better than predicting no change. Barriers for electrons failed the same check (1.6 eV off, no better than no change), and oxynitrides, the interface's own dipole and the other properties are unchecked.", "properties": {"barrier for holes": {"bar": "missed, with an error in a change of 0.63 eV, where 0.5 was allowed and predicting no change gives 1.03", "least_change_taken_as_resolved": "0.65 eV"}}, "failed": {"barrier for electrons": "an error in a change of 1.63 eV, against a bar of 0.50 and 1.60 for predicting no change"}}, "known_limit": "Against 12 measured cases on GaN and SiC, ten of this method's conduction edges were within about 0.8 eV, as often high as low. MgO's was about 3 eV too low, and that of an oxide of Al and Ti 1.5 eV too high. So a change in the barrier for electrons between insulators was no better than predicting none.", "caveats": ["By our own rule, a cell is partly crystallised if its cations' strongest Bragg peak is over half a perfect crystal's. Glassy ones have 0.15 to 0.4 of it, and some lie between.", "The hybrid's gaps of these glasses can miss those of real films by about 2 eV either way. Silica's is 9.9 eV against a measured 8.9 (Afanas'ev and Stesmans, 2000), and MgO's barriers on GaN are 2.3 eV for holes and 0.1 for electrons, against a measured 1.2 and 2.8 (Supardan and colleagues, 2019)."], "quench_ps": 13.8, "partly_crystallised": false, "strongest_bragg_peak_of_the_cations": 0.246, "barriers_ev": {"electrons": -0.37, "holes": 1.228}, "r2scan_gap_at_one_k_point_ev": 1.927, "largest_force_left_ev_angstrom": 0.11, "structure_from_learned_potential": {"lattice_angstrom": [[9.567, 5.524, 0.0], [-9.567, 5.524, 0.0], [0.0, 0.0, 48.211]], "sites_fractional": [["Ga", 0.9987, 0.5014, 0.5809], ["Ga", 0.1681, 0.8401, 0.5818], ["Ga", 0.0065, 0.0092, 0.5822], ["Ga", 0.169, 0.3386, 0.582], ["Ga", 0.3298, 0.67, 0.5848], ["Ga", 0.3407, 0.1725, 0.5812], ["Ga", 0.5013, 0.5088, 0.5837], ["Ga", 0.6783, 0.8382, 0.5826], ["Ga", 0.5054, 0.9975, 0.5813], ["Ga", 0.6695, 0.3281, 0.5829], ["Ga", 0.833, 0.6652, 0.5825], ["Ga", 0.8373, 0.1679, 0.5811], ["N", 0.1668, 0.6715, 0.5692], ["N", 0.3384, 0.003, 0.5689], ["N", 0.174, 0.1739, 0.5685], ["N", 0.3345, 0.5061, 0.5697], ["N", 0.5034, 0.8296, 0.5695], ["N", 0.5065, 0.3413, 0.5698], ["N", 0.6693, 0.6685, 0.5686], ["N", 0.8392, 0.0037, 0.5679], ["N", 0.6686, 0.1648, 0.568], ["N", 0.8316, 0.4986, 0.5685], ["N", 0.9998, 0.8361, 0.5694], ["N", 0.0028, 0.3367, 0.5682], ["Ga", 0.1675, 0.6674, 0.5285], ["Ga", 0.334, 0.0003, 0.5282], ["Ga", 0.1675, 0.1677, 0.5282], ["Ga", 0.334, 0.5013, 0.5289], ["Ga", 0.5004, 0.8319, 0.5289], ["Ga", 0.5015, 0.3354, 0.5289], ["Ga", 0.6668, 0.6668, 0.5285], ["Ga", 0.8338, 0.0001, 0.528], ["Ga", 0.6669, 0.1667, 0.528], ["Ga", 0.8327, 0.4998, 0.5283], ["Ga", 0.9995, 0.8334, 0.5286], ["Ga", 0.0005, 0.3336, 0.528], ["N", 0.0, 0.5, 0.5148], ["N", 0.1667, 0.8333, 0.5148], ["N", 0.0, 0.0, 0.5148], ["N", 0.1667, 0.3333, 0.5148], ["N", 0.3333, 0.6667, 0.5148], ["N", 0.3333, 0.1667, 0.5148], ["N", 0.5, 0.5, 0.5148], ["N", 0.6667, 0.8333, 0.5148], ["N", 0.5, 0.0, 0.5148], ["N", 0.6667, 0.3333, 0.5148], ["N", 0.8333, 0.6667, 0.5148], ["N", 0.8333, 0.1667, 0.5148], ["Ga", 0.0, 0.5, 0.4742], ["Ga", 0.1667, 0.8333, 0.4742], ["Ga", 0.0, 0.0, 0.4742], ["Ga", 0.1667, 0.3333, 0.4742], ["Ga", 0.3333, 0.6667, 0.4742], ["Ga", 0.3333, 0.1667, 0.4742], ["Ga", 0.5, 0.5, 0.4742], ["Ga", 0.6667, 0.8333, 0.4742], ["Ga", 0.5, 0.0, 0.4742], ["Ga", 0.6667, 0.3333, 0.4742], ["Ga", 0.8333, 0.6667, 0.4742], ["Ga", 0.8333, 0.1667, 0.4742], ["N", 0.1667, 0.6667, 0.461], ["N", 0.3333, 1.0, 0.461], ["N", 0.1667, 0.1667, 0.461], ["N", 0.3333, 0.5, 0.461], ["N", 0.5, 0.8333, 0.461], ["N", 0.5, 0.3333, 0.461], ["N", 0.6667, 0.6667, 0.461], ["N", 0.8333, 1.0, 0.461], ["N", 0.6667, 0.1667, 0.461], ["N", 0.8333, 0.5, 0.461], ["N", 0.0, 0.8333, 0.461], ["N", 1.0, 0.3333, 0.461], ["Ga", 0.1667, 0.6667, 0.4204], ["Ga", 0.3333, 1.0, 0.4204], ["Ga", 0.1667, 0.1667, 0.4204], ["Ga", 0.3333, 0.5, 0.4204], ["Ga", 0.5, 0.8333, 0.4204], ["Ga", 0.5, 0.3333, 0.4204], ["Ga", 0.6667, 0.6667, 0.4204], ["Ga", 0.8333, 1.0, 0.4204], ["Ga", 0.6667, 0.1667, 0.4204], ["Ga", 0.8333, 0.5, 0.4204], ["Ga", 0.0, 0.8333, 0.4204], ["Ga", 1.0, 0.3333, 0.4204], ["N", 0.0, 0.5, 0.4071], ["N", 0.1667, 0.8333, 0.4071], ["N", 0.0, 0.0, 0.4071], ["N", 0.1667, 0.3333, 0.4071], ["N", 0.3333, 0.6667, 0.4071], ["N", 0.3333, 0.1667, 0.4071], ["N", 0.5, 0.5, 0.4071], ["N", 0.6667, 0.8333, 0.4071], ["N", 0.5, 0.0, 0.4071], ["N", 0.6667, 0.3333, 0.4071], ["N", 0.8333, 0.6667, 0.4071], ["N", 0.8333, 0.1667, 0.4071], ["Ga", 0.0, 0.5, 0.3665], ["Ga", 0.1667, 0.8333, 0.3665], ["Ga", 0.0, 0.0, 0.3665], ["Ga", 0.1667, 0.3333, 0.3665], ["Ga", 0.3333, 0.6667, 0.3665], ["Ga", 0.3333, 0.1667, 0.3665], ["Ga", 0.5, 0.5, 0.3665], ["Ga", 0.6667, 0.8333, 0.3665], ["Ga", 0.5, 0.0, 0.3665], ["Ga", 0.6667, 0.3333, 0.3665], ["Ga", 0.8333, 0.6667, 0.3665], ["Ga", 0.8333, 0.1667, 0.3665], ["N", 0.1667, 0.6667, 0.3532], ["N", 0.3333, 1.0, 0.3532], ["N", 0.1667, 0.1667, 0.3532], ["N", 0.3333, 0.5, 0.3532], ["N", 0.5, 0.8333, 0.3532], ["N", 0.5, 0.3333, 0.3532], ["N", 0.6667, 0.6667, 0.3532], ["N", 0.8333, 1.0, 0.3532], ["N", 0.6667, 0.1667, 0.3532], ["N", 0.8333, 0.5, 0.3532], ["N", 0.0, 0.8333, 0.3532], ["N", 1.0, 0.3333, 0.3532], ["H", 0.3333, 1.0, 0.3321], ["H", 0.1667, 0.1667, 0.3321], ["H", 0.3333, 0.5, 0.3321], ["H", 0.5, 0.8333, 0.3321], ["H", 0.6667, 0.6667, 0.3321], ["H", 0.6667, 0.1667, 0.3321], ["H", 0.8333, 0.5, 0.3321], ["H", 0.0, 0.8333, 0.3321], ["H", 1.0, 0.3333, 0.3321], ["Ga", 0.9977, 0.5001, 0.9993], ["Ga", 0.1682, 0.8314, 0.0004], ["Ga", 0.9968, 0.0027, 0.0002], ["Ga", 0.1622, 0.333, 0.0008], ["Ga", 0.331, 0.6646, 0.0006], ["Ga", 0.3288, 0.1683, 0.9982], ["Ga", 0.4959, 0.502, 0.9974], ["Ga", 0.6683, 0.8353, 0.0014], ["Ga", 0.4988, 0.9982, 0.0075], ["Ga", 0.6603, 0.3326, 0.998], ["Ga", 0.833, 0.6693, 0.9984], ["Ga", 0.8328, 0.1685, 0.0], ["N", 0.164, 0.6648, 0.0137], ["N", 0.3326, 0.0024, 0.0131], ["N", 0.1647, 0.1657, 0.0135], ["N", 0.3313, 0.4994, 0.0137], ["N", 0.4985, 0.832, 0.0147], ["N", 0.4961, 0.3344, 0.012], ["N", 0.6654, 0.6652, 0.0126], ["N", 0.8323, 0.0033, 0.0143], ["N", 0.6643, 0.1687, 0.0131], ["N", 0.8287, 0.4986, 0.0119], ["N", 0.0012, 0.8349, 0.0128], ["N", 0.9958, 0.335, 0.0139], ["Ga", 0.1661, 0.6659, 0.0538], ["Ga", 0.3313, 0.0007, 0.0544], ["Ga", 0.1666, 0.1665, 0.0536], ["Ga", 0.3337, 0.4995, 0.0537], ["Ga", 0.4999, 0.8313, 0.0551], ["Ga", 0.4995, 0.3339, 0.0527], ["Ga", 0.6663, 0.6652, 0.0532], ["Ga", 0.8339, 0.0008, 0.0542], ["Ga", 0.6687, 0.1693, 0.0543], ["Ga", 0.8329, 0.5001, 0.0529], ["Ga", 0.9995, 0.8333, 0.0533], ["Ga", 0.0, 0.3341, 0.0539], ["N", 0.0, 0.5, 0.0671], ["N", 0.1667, 0.8333, 0.0671], ["N", 0.0, 0.0, 0.0671], ["N", 0.1667, 0.3333, 0.0671], ["N", 0.3333, 0.6667, 0.0671], ["N", 0.3333, 0.1667, 0.0671], ["N", 0.5, 0.5, 0.0671], ["N", 0.6667, 0.8333, 0.0671], ["N", 0.5, 0.0, 0.0671], ["N", 0.6667, 0.3333, 0.0671], ["N", 0.8333, 0.6667, 0.0671], ["N", 0.8333, 0.1667, 0.0671], ["Ga", 0.0, 0.5, 0.1077], ["Ga", 0.1667, 0.8333, 0.1077], ["Ga", 0.0, 0.0, 0.1077], ["Ga", 0.1667, 0.3333, 0.1077], ["Ga", 0.3333, 0.6667, 0.1077], ["Ga", 0.3333, 0.1667, 0.1077], ["Ga", 0.5, 0.5, 0.1077], ["Ga", 0.6667, 0.8333, 0.1077], ["Ga", 0.5, 0.0, 0.1077], ["Ga", 0.6667, 0.3333, 0.1077], ["Ga", 0.8333, 0.6667, 0.1077], ["Ga", 0.8333, 0.1667, 0.1077], ["N", 0.1667, 0.6667, 0.121], ["N", 0.3333, 1.0, 0.121], ["N", 0.1667, 0.1667, 0.121], ["N", 0.3333, 0.5, 0.121], ["N", 0.5, 0.8333, 0.121], ["N", 0.5, 0.3333, 0.121], ["N", 0.6667, 0.6667, 0.121], ["N", 0.8333, 1.0, 0.121], ["N", 0.6667, 0.1667, 0.121], ["N", 0.8333, 0.5, 0.121], ["N", 0.0, 0.8333, 0.121], ["N", 1.0, 0.3333, 0.121], ["Ga", 0.1667, 0.6667, 0.1616], ["Ga", 0.3333, 1.0, 0.1616], ["Ga", 0.1667, 0.1667, 0.1616], ["Ga", 0.3333, 0.5, 0.1616], ["Ga", 0.5, 0.8333, 0.1616], ["Ga", 0.5, 0.3333, 0.1616], ["Ga", 0.6667, 0.6667, 0.1616], ["Ga", 0.8333, 1.0, 0.1616], ["Ga", 0.6667, 0.1667, 0.1616], ["Ga", 0.8333, 0.5, 0.1616], ["Ga", 0.0, 0.8333, 0.1616], ["Ga", 1.0, 0.3333, 0.1616], ["N", 0.0, 0.5, 0.1749], ["N", 0.1667, 0.8333, 0.1749], ["N", 0.0, 0.0, 0.1749], ["N", 0.1667, 0.3333, 0.1749], ["N", 0.3333, 0.6667, 0.1749], ["N", 0.3333, 0.1667, 0.1749], ["N", 0.5, 0.5, 0.1749], ["N", 0.6667, 0.8333, 0.1749], ["N", 0.5, 0.0, 0.1749], ["N", 0.6667, 0.3333, 0.1749], ["N", 0.8333, 0.6667, 0.1749], ["N", 0.8333, 0.1667, 0.1749], ["Ga", 0.0, 0.5, 0.2155], ["Ga", 0.1667, 0.8333, 0.2155], ["Ga", 0.0, 0.0, 0.2155], ["Ga", 0.1667, 0.3333, 0.2155], ["Ga", 0.3333, 0.6667, 0.2155], ["Ga", 0.3333, 0.1667, 0.2155], ["Ga", 0.5, 0.5, 0.2155], ["Ga", 0.6667, 0.8333, 0.2155], ["Ga", 0.5, 0.0, 0.2155], ["Ga", 0.6667, 0.3333, 0.2155], ["Ga", 0.8333, 0.6667, 0.2155], ["Ga", 0.8333, 0.1667, 0.2155], ["N", 0.1667, 0.6667, 0.2288], ["N", 0.3333, 1.0, 0.2288], ["N", 0.1667, 0.1667, 0.2288], ["N", 0.3333, 0.5, 0.2288], ["N", 0.5, 0.8333, 0.2288], ["N", 0.5, 0.3333, 0.2288], ["N", 0.6667, 0.6667, 0.2288], ["N", 0.8333, 1.0, 0.2288], ["N", 0.6667, 0.1667, 0.2288], ["N", 0.8333, 0.5, 0.2288], ["N", 0.0, 0.8333, 0.2288], ["N", 1.0, 0.3333, 0.2288], ["H", 0.3333, 1.0, 0.2499], ["H", 0.1667, 0.1667, 0.2499], ["H", 0.3333, 0.5, 0.2499], ["H", 0.5, 0.8333, 0.2499], ["H", 0.6667, 0.6667, 0.2499], ["H", 0.6667, 0.1667, 0.2499], ["H", 0.8333, 0.5, 0.2499], ["H", 0.0, 0.8333, 0.2499], ["H", 1.0, 0.3333, 0.2499], ["In", 0.1946, 0.1846, 0.7117], ["O", 0.5388, 0.101, 0.9037], ["Y", 0.0451, 0.6077, 0.7578], ["Y", 0.905, 0.0937, 0.7634], ["O", 0.2353, 0.0385, 0.7314], ["O", 0.4481, 0.6423, 0.773], ["In", 0.0021, 0.3439, 0.6398], ["In", 0.5317, 0.9252, 0.8853], ["In", 0.8114, 0.6525, 0.7022], ["O", 0.0209, 0.8169, 0.8443], ["O", 0.8413, 0.4385, 0.846], ["O", 0.4137, 0.283, 0.9067], ["O", 0.522, 0.0782, 0.7429], ["O", 0.4329, 0.8093, 0.7235], ["Y", 0.6793, 0.1336, 0.6481], ["O", 0.9749, 0.9886, 0.9622], ["Y", 0.6797, 0.2892, 0.8762], ["O", 0.7968, 0.1838, 0.7876], ["O", 0.872, 0.2518, 0.6741], ["O", 0.4773, 0.5113, 0.9598], ["O", 0.3553, 0.1774, 0.6199], ["O", 0.9931, 0.5016, 0.6192], ["O", 0.3168, 0.6829, 0.6234], ["O", 0.9823, 0.152, 0.9136], ["O", 0.3615, 0.7621, 0.9081], ["O", 0.7253, 0.5074, 0.8934], ["Y", 0.4765, 0.6572, 0.8188], ["O", 0.437, 0.5466, 0.9015], ["In", 0.1884, 0.6677, 0.9369], ["O", 0.7174, 0.9299, 0.7439], ["O", 0.1677, 0.3442, 0.6207], ["Y", 0.9277, 0.1894, 0.8737], ["O", 0.143, 0.655, 0.8505], ["Y", 0.6948, 0.4542, 0.8127], ["O", 0.1047, 0.0297, 0.6776], ["Y", 0.8177, 0.4964, 0.9338], ["In", 0.8173, 0.0076, 0.9399], ["O", 0.5077, 0.5316, 0.6224], ["In", 0.6996, 0.2553, 0.7583], ["O", 0.1738, 0.4803, 0.9167], ["Y", 0.5104, 0.7079, 0.9345], ["O", 0.2241, 0.0201, 0.8053], ["O", 0.2356, 0.7583, 0.7815], ["In", 0.3561, 0.007, 0.6387], ["O", 0.8245, 0.1733, 0.9622], ["In", 0.2718, 0.4465, 0.763], ["O", 0.3673, 0.4711, 0.847], ["O", 0.977, 0.7256, 0.6719], ["O", 0.9993, 0.5043, 0.9604], ["In", 0.483, 0.4698, 0.7047], ["O", 0.3449, 0.685, 0.9634], ["O", 0.7075, 0.8432, 0.6205], ["In", 0.0221, 0.4821, 0.8231], ["In", 0.1217, 0.8776, 0.7017], ["In", 0.4768, 0.1833, 0.9346], ["O", 0.9107, 0.5262, 0.7928], ["In", 0.4685, 0.9943, 0.7023], ["O", 0.4578, 0.6329, 0.6857], ["Y", 0.206, 0.1992, 0.6439], ["O", 0.3181, 0.1649, 0.9599], ["O", 0.909, 0.9219, 0.7826], ["O", 0.2692, 0.8298, 0.6821], ["O", 0.0193, 0.1205, 0.8397], ["O", 0.6528, 0.624, 0.8099], ["In", 0.0243, 0.9615, 0.818], ["In", 0.2857, 0.6459, 0.6998], ["In", 0.9907, 0.3566, 0.7081], ["O", 0.1705, 0.5206, 0.7343], ["O", 0.1835, 0.4777, 0.801], ["Y", 0.9526, 0.6405, 0.8699], ["O", 0.2075, 0.2512, 0.7853], ["Y", 0.6482, 0.4691, 0.64], ["O", 0.8559, 0.3406, 0.9062], ["O", 0.0344, 0.2121, 0.7283], ["O", 0.8558, 0.679, 0.9602], ["Y", 0.2541, 0.852, 0.8217], ["O", 0.7054, 0.1048, 0.8583], ["O", 0.6502, 0.642, 0.7294], ["O", 0.6229, 0.866, 0.7991], ["O", 0.1443, 0.3201, 0.9637], ["O", 0.8264, 0.6528, 0.6209], ["O", 0.4623, 0.0021, 0.8034], ["Y", 0.3064, 0.3631, 0.9336], ["O", 0.442, 0.7911, 0.8502], ["Y", 0.347, 0.1549, 0.7712], ["O", 0.186, 0.8342, 0.9622], ["Y", 0.2722, 0.5794, 0.8763], ["O", 0.649, 0.3256, 0.9594], ["In", 0.5079, 0.4436, 0.8767], ["O", 0.7604, 0.7899, 0.6795], ["O", 0.0246, 0.6885, 0.9135], ["Y", 0.1158, 0.6732, 0.646], ["Y", 0.5154, 0.7338, 0.6426], ["O", 0.6652, 0.8475, 0.9643], ["O", 0.03, 0.0334, 0.6197], ["O", 0.1126, 0.5086, 0.6761], ["O", 0.8739, 0.3942, 0.737], ["In", 0.6333, 0.8216, 0.7067], ["In", 0.1877, 0.3144, 0.8255], ["O", 0.6518, 0.4697, 0.685], ["Y", 0.0334, 0.8565, 0.9411], ["O", 0.8434, 0.1718, 0.6188], ["In", 0.9915, 0.3275, 0.9374], ["O", 0.3596, 0.3478, 0.7383], ["O", 0.592, 0.9351, 0.6755], ["O", 0.5743, 0.311, 0.7797], ["O", 0.4848, 0.1263, 0.6708], ["O", 0.6679, 0.3063, 0.6212], ["O", 0.1705, 0.8582, 0.6209], ["O", 0.5563, 0.34, 0.8472], ["O", 0.5106, 0.9834, 0.6196], ["O", 0.6745, 0.8946, 0.9083], ["In", 0.6544, 0.0471, 0.8176], ["O", 0.3093, 0.3268, 0.6809], ["Y", 0.4606, 0.8641, 0.7675], ["Y", 0.8998, 0.8519, 0.6441], ["Y", 0.6986, 0.7468, 0.7707], ["O", 0.9816, 0.7229, 0.73], ["O", 0.0816, 0.382, 0.8551]]}, "structure_after_r2scan": {"lattice_angstrom": [[9.567, 5.524, 0.0], [-9.567, 5.524, 0.0], [0.0, 0.0, 48.211]], "sites_fractional": [["Ga", 0.9982, 0.4994, 0.5809], ["Ga", 0.1672, 0.8378, 0.5819], ["Ga", 0.0053, 0.0067, 0.5821], ["Ga", 0.1684, 0.3365, 0.5818], ["Ga", 0.3296, 0.6683, 0.5844], ["Ga", 0.3401, 0.171, 0.5811], ["Ga", 0.501, 0.507, 0.5833], ["Ga", 0.6777, 0.8365, 0.5828], ["Ga", 0.5051, 0.9961, 0.5811], ["Ga", 0.6691, 0.3261, 0.5829], ["Ga", 0.8324, 0.6636, 0.5821], ["Ga", 0.8361, 0.1662, 0.581], ["N", 0.1662, 0.6698, 0.5692], ["N", 0.3376, 0.0013, 0.569], ["N", 0.1732, 0.1716, 0.5685], ["N", 0.3339, 0.5042, 0.5696], ["N", 0.5031, 0.8283, 0.5695], ["N", 0.5062, 0.3396, 0.5698], ["N", 0.669, 0.6674, 0.5685], ["N", 0.8384, 0.0022, 0.568], ["N", 0.668, 0.1636, 0.5679], ["N", 0.8314, 0.4968, 0.5686], ["N", 0.9997, 0.8346, 0.5693], ["N", 0.0023, 0.335, 0.5682], ["Ga", 0.1672, 0.6672, 0.5285], ["Ga", 0.334, 0.0001, 0.5282], ["Ga", 0.1673, 0.1674, 0.5282], ["Ga", 0.3338, 0.5011, 0.5288], ["Ga", 0.5005, 0.8318, 0.5288], ["Ga", 0.5016, 0.3352, 0.5288], ["Ga", 0.6668, 0.6668, 0.5284], ["Ga", 0.8336, 0.9998, 0.5281], ["Ga", 0.6668, 0.1666, 0.5279], ["Ga", 0.8326, 0.4995, 0.5283], ["Ga", 0.9995, 0.8333, 0.5285], ["Ga", 0.0004, 0.3335, 0.528], ["N", 0.0, 0.5, 0.5148], ["N", 0.1667, 0.8333, 0.5148], ["N", 0.0, 0.0, 0.5148], ["N", 0.1667, 0.3333, 0.5148], ["N", 0.3333, 0.6667, 0.5148], ["N", 0.3333, 0.1667, 0.5148], ["N", 0.5, 0.5, 0.5148], ["N", 0.6667, 0.8333, 0.5148], ["N", 0.5, 0.0, 0.5148], ["N", 0.6667, 0.3333, 0.5148], ["N", 0.8333, 0.6667, 0.5148], ["N", 0.8333, 0.1667, 0.5148], ["Ga", 0.0, 0.5, 0.4742], ["Ga", 0.1667, 0.8333, 0.4742], ["Ga", 0.0, 0.0, 0.4742], ["Ga", 0.1667, 0.3333, 0.4742], ["Ga", 0.3333, 0.6667, 0.4742], ["Ga", 0.3333, 0.1667, 0.4742], ["Ga", 0.5, 0.5, 0.4742], ["Ga", 0.6667, 0.8333, 0.4742], ["Ga", 0.5, 0.0, 0.4742], ["Ga", 0.6667, 0.3333, 0.4742], ["Ga", 0.8333, 0.6667, 0.4742], ["Ga", 0.8333, 0.1667, 0.4742], ["N", 0.1667, 0.6667, 0.461], ["N", 0.3333, 1.0, 0.461], ["N", 0.1667, 0.1667, 0.461], ["N", 0.3333, 0.5, 0.461], ["N", 0.5, 0.8333, 0.461], ["N", 0.5, 0.3333, 0.461], ["N", 0.6667, 0.6667, 0.461], ["N", 0.8333, 1.0, 0.461], ["N", 0.6667, 0.1667, 0.461], ["N", 0.8333, 0.5, 0.461], ["N", 0.0, 0.8333, 0.461], ["N", 1.0, 0.3333, 0.461], ["Ga", 0.1667, 0.6667, 0.4204], ["Ga", 0.3333, 1.0, 0.4204], ["Ga", 0.1667, 0.1667, 0.4204], ["Ga", 0.3333, 0.5, 0.4204], ["Ga", 0.5, 0.8333, 0.4204], ["Ga", 0.5, 0.3333, 0.4204], ["Ga", 0.6667, 0.6667, 0.4204], ["Ga", 0.8333, 1.0, 0.4204], ["Ga", 0.6667, 0.1667, 0.4204], ["Ga", 0.8333, 0.5, 0.4204], ["Ga", 0.0, 0.8333, 0.4204], ["Ga", 1.0, 0.3333, 0.4204], ["N", 0.0, 0.5, 0.4071], ["N", 0.1667, 0.8333, 0.4071], ["N", 0.0, 0.0, 0.4071], ["N", 0.1667, 0.3333, 0.4071], ["N", 0.3333, 0.6667, 0.4071], ["N", 0.3333, 0.1667, 0.4071], ["N", 0.5, 0.5, 0.4071], ["N", 0.6667, 0.8333, 0.4071], ["N", 0.5, 0.0, 0.4071], ["N", 0.6667, 0.3333, 0.4071], ["N", 0.8333, 0.6667, 0.4071], ["N", 0.8333, 0.1667, 0.4071], ["Ga", 0.0, 0.5, 0.3665], ["Ga", 0.1667, 0.8333, 0.3665], ["Ga", 0.0, 0.0, 0.3665], ["Ga", 0.1667, 0.3333, 0.3665], ["Ga", 0.3333, 0.6667, 0.3665], ["Ga", 0.3333, 0.1667, 0.3665], ["Ga", 0.5, 0.5, 0.3665], ["Ga", 0.6667, 0.8333, 0.3665], ["Ga", 0.5, 0.0, 0.3665], ["Ga", 0.6667, 0.3333, 0.3665], ["Ga", 0.8333, 0.6667, 0.3665], ["Ga", 0.8333, 0.1667, 0.3665], ["N", 0.1667, 0.6667, 0.3532], ["N", 0.3333, 1.0, 0.3532], ["N", 0.1667, 0.1667, 0.3532], ["N", 0.3333, 0.5, 0.3532], ["N", 0.5, 0.8333, 0.3532], ["N", 0.5, 0.3333, 0.3532], ["N", 0.6667, 0.6667, 0.3532], ["N", 0.8333, 1.0, 0.3532], ["N", 0.6667, 0.1667, 0.3532], ["N", 0.8333, 0.5, 0.3532], ["N", 0.0, 0.8333, 0.3532], ["N", 1.0, 0.3333, 0.3532], ["H", 0.3333, 1.0, 0.3321], ["H", 0.1667, 0.1667, 0.3321], ["H", 0.3333, 0.5, 0.3321], ["H", 0.5, 0.8333, 0.3321], ["H", 0.6667, 0.6667, 0.3321], ["H", 0.6667, 0.1667, 0.3321], ["H", 0.8333, 0.5, 0.3321], ["H", 0.0, 0.8333, 0.3321], ["H", 1.0, 0.3333, 0.3321], ["Ga", 0.9974, 0.4983, 0.999], ["Ga", 0.168, 0.8302, 1.0], ["Ga", 0.9964, 0.0004, 0.9997], ["Ga", 0.1614, 0.331, 0.0005], ["Ga", 0.3304, 0.6632, 0.0005], ["Ga", 0.3284, 0.167, 0.9985], ["Ga", 0.4954, 0.5004, 0.9976], ["Ga", 0.6674, 0.8334, 0.0012], ["Ga", 0.4989, 0.9971, 0.0073], ["Ga", 0.6595, 0.3308, 0.9981], ["Ga", 0.8324, 0.6671, 0.9983], ["Ga", 0.8323, 0.1666, 0.9997], ["N", 0.1635, 0.6635, 0.0134], ["N", 0.3323, 0.0009, 0.0129], ["N", 0.1638, 0.164, 0.0133], ["N", 0.3306, 0.4977, 0.0136], ["N", 0.4981, 0.8305, 0.0145], ["N", 0.496, 0.3331, 0.0121], ["N", 0.6652, 0.664, 0.0125], ["N", 0.8321, 0.0015, 0.014], ["N", 0.6647, 0.1675, 0.013], ["N", 0.8286, 0.497, 0.0118], ["N", 0.0007, 0.833, 0.0125], ["N", 0.9955, 0.3333, 0.0136], ["Ga", 0.1658, 0.6657, 0.0537], ["Ga", 0.3312, 0.0005, 0.0543], ["Ga", 0.1661, 0.1663, 0.0536], ["Ga", 0.3334, 0.4992, 0.0536], ["Ga", 0.4998, 0.8312, 0.055], ["Ga", 0.4995, 0.334, 0.0528], ["Ga", 0.6664, 0.6651, 0.0532], ["Ga", 0.8339, 0.0006, 0.054], ["Ga", 0.6687, 0.1692, 0.0542], ["Ga", 0.8329, 0.4999, 0.0528], ["Ga", 0.9994, 0.8331, 0.0532], ["Ga", 0.9999, 0.3339, 0.0537], ["N", 0.0, 0.5, 0.0671], ["N", 0.1667, 0.8333, 0.0671], ["N", 0.0, 0.0, 0.0671], ["N", 0.1667, 0.3333, 0.0671], ["N", 0.3333, 0.6667, 0.0671], ["N", 0.3333, 0.1667, 0.0671], ["N", 0.5, 0.5, 0.0671], ["N", 0.6667, 0.8333, 0.0671], ["N", 0.5, 0.0, 0.0671], ["N", 0.6667, 0.3333, 0.0671], ["N", 0.8333, 0.6667, 0.0671], ["N", 0.8333, 0.1667, 0.0671], ["Ga", 0.0, 0.5, 0.1077], ["Ga", 0.1667, 0.8333, 0.1077], ["Ga", 0.0, 0.0, 0.1077], ["Ga", 0.1667, 0.3333, 0.1077], ["Ga", 0.3333, 0.6667, 0.1077], ["Ga", 0.3333, 0.1667, 0.1077], ["Ga", 0.5, 0.5, 0.1077], ["Ga", 0.6667, 0.8333, 0.1077], ["Ga", 0.5, 0.0, 0.1077], ["Ga", 0.6667, 0.3333, 0.1077], ["Ga", 0.8333, 0.6667, 0.1077], ["Ga", 0.8333, 0.1667, 0.1077], ["N", 0.1667, 0.6667, 0.121], ["N", 0.3333, 1.0, 0.121], ["N", 0.1667, 0.1667, 0.121], ["N", 0.3333, 0.5, 0.121], ["N", 0.5, 0.8333, 0.121], ["N", 0.5, 0.3333, 0.121], ["N", 0.6667, 0.6667, 0.121], ["N", 0.8333, 1.0, 0.121], ["N", 0.6667, 0.1667, 0.121], ["N", 0.8333, 0.5, 0.121], ["N", 0.0, 0.8333, 0.121], ["N", 1.0, 0.3333, 0.121], ["Ga", 0.1667, 0.6667, 0.1616], ["Ga", 0.3333, 1.0, 0.1616], ["Ga", 0.1667, 0.1667, 0.1616], ["Ga", 0.3333, 0.5, 0.1616], ["Ga", 0.5, 0.8333, 0.1616], ["Ga", 0.5, 0.3333, 0.1616], ["Ga", 0.6667, 0.6667, 0.1616], ["Ga", 0.8333, 1.0, 0.1616], ["Ga", 0.6667, 0.1667, 0.1616], ["Ga", 0.8333, 0.5, 0.1616], ["Ga", 0.0, 0.8333, 0.1616], ["Ga", 1.0, 0.3333, 0.1616], ["N", 0.0, 0.5, 0.1749], ["N", 0.1667, 0.8333, 0.1749], ["N", 0.0, 0.0, 0.1749], ["N", 0.1667, 0.3333, 0.1749], ["N", 0.3333, 0.6667, 0.1749], ["N", 0.3333, 0.1667, 0.1749], ["N", 0.5, 0.5, 0.1749], ["N", 0.6667, 0.8333, 0.1749], ["N", 0.5, 0.0, 0.1749], ["N", 0.6667, 0.3333, 0.1749], ["N", 0.8333, 0.6667, 0.1749], ["N", 0.8333, 0.1667, 0.1749], ["Ga", 0.0, 0.5, 0.2155], ["Ga", 0.1667, 0.8333, 0.2155], ["Ga", 0.0, 0.0, 0.2155], ["Ga", 0.1667, 0.3333, 0.2155], ["Ga", 0.3333, 0.6667, 0.2155], ["Ga", 0.3333, 0.1667, 0.2155], ["Ga", 0.5, 0.5, 0.2155], ["Ga", 0.6667, 0.8333, 0.2155], ["Ga", 0.5, 0.0, 0.2155], ["Ga", 0.6667, 0.3333, 0.2155], ["Ga", 0.8333, 0.6667, 0.2155], ["Ga", 0.8333, 0.1667, 0.2155], ["N", 0.1667, 0.6667, 0.2288], ["N", 0.3333, 1.0, 0.2288], ["N", 0.1667, 0.1667, 0.2288], ["N", 0.3333, 0.5, 0.2288], ["N", 0.5, 0.8333, 0.2288], ["N", 0.5, 0.3333, 0.2288], ["N", 0.6667, 0.6667, 0.2288], ["N", 0.8333, 1.0, 0.2288], ["N", 0.6667, 0.1667, 0.2288], ["N", 0.8333, 0.5, 0.2288], ["N", 0.0, 0.8333, 0.2288], ["N", 1.0, 0.3333, 0.2288], ["H", 0.3333, 1.0, 0.2499], ["H", 0.1667, 0.1667, 0.2499], ["H", 0.3333, 0.5, 0.2499], ["H", 0.5, 0.8333, 0.2499], ["H", 0.6667, 0.6667, 0.2499], ["H", 0.6667, 0.1667, 0.2499], ["H", 0.8333, 0.5, 0.2499], ["H", 0.0, 0.8333, 0.2499], ["H", 1.0, 0.3333, 0.2499], ["In", 0.1929, 0.1663, 0.7121], ["O", 0.5349, 0.0899, 0.9044], ["Y", 0.0381, 0.5796, 0.7577], ["Y", 0.8929, 0.0876, 0.7646], ["O", 0.2358, 0.0204, 0.7309], ["O", 0.4411, 0.6222, 0.7773], ["In", 0.0008, 0.3381, 0.6399], ["In", 0.5298, 0.9152, 0.8859], ["In", 0.8059, 0.6382, 0.7024], ["O", 0.0188, 0.7948, 0.8442], ["O", 0.8345, 0.4141, 0.8455], ["O", 0.4075, 0.2694, 0.9065], ["O", 0.515, 0.0607, 0.7434], ["O", 0.4296, 0.7922, 0.7243], ["Y", 0.6768, 0.1249, 0.6487], ["O", 0.9738, 0.9813, 0.9617], ["Y", 0.6768, 0.276, 0.877], ["O", 0.7798, 0.1692, 0.789], ["O", 0.8743, 0.2345, 0.6743], ["O", 0.4766, 0.5062, 0.9597], ["O", 0.3516, 0.1734, 0.6199], ["O", 0.9935, 0.4972, 0.6193], ["O", 0.3169, 0.6787, 0.623], ["O", 0.9774, 0.144, 0.9129], ["O", 0.3579, 0.7517, 0.9075], ["O", 0.7235, 0.4976, 0.8927], ["Y", 0.5007, 0.6552, 0.8216], ["O", 0.4364, 0.5374, 0.9013], ["In", 0.1856, 0.6607, 0.9367], ["O", 0.711, 0.9176, 0.7443], ["O", 0.165, 0.3363, 0.6204], ["Y", 0.924, 0.1682, 0.8722], ["O", 0.1367, 0.6276, 0.8483], ["Y", 0.6914, 0.4382, 0.8129], ["O", 0.1037, 0.0146, 0.6774], ["Y", 0.8146, 0.4894, 0.9338], ["In", 0.8154, 0.0, 0.9398], ["O", 0.5081, 0.5289, 0.6219], ["In", 0.6931, 0.2393, 0.7579], ["O", 0.1723, 0.4736, 0.9163], ["Y", 0.5068, 0.6991, 0.9346], ["O", 0.204, 0.9818, 0.8023], ["O", 0.2283, 0.7234, 0.7825], ["In", 0.3547, 0.0044, 0.6386], ["O", 0.8237, 0.1671, 0.9617], ["In", 0.2731, 0.4253, 0.7645], ["O", 0.3658, 0.4646, 0.8465], ["O", 0.9712, 0.7111, 0.6718], ["O", 0.998, 0.4988, 0.9601], ["In", 0.4757, 0.4566, 0.7045], ["O", 0.3429, 0.6808, 0.9633], ["O", 0.7049, 0.8387, 0.6208], ["In", 0.0094, 0.4506, 0.8215], ["In", 0.1148, 0.8588, 0.7021], ["In", 0.474, 0.1752, 0.9351], ["O", 0.9031, 0.5108, 0.7926], ["In", 0.4589, 0.9779, 0.703], ["O", 0.4562, 0.622, 0.6853], ["Y", 0.2002, 0.1908, 0.644], ["O", 0.3181, 0.1637, 0.9602], ["O", 0.9063, 0.9181, 0.7821], ["O", 0.2642, 0.8127, 0.6832], ["O", 0.0183, 0.0992, 0.8396], ["O", 0.6723, 0.6232, 0.8103], ["In", 0.0134, 0.9354, 0.8179], ["In", 0.2824, 0.6299, 0.7002], ["In", 0.9954, 0.3374, 0.7081], ["O", 0.1718, 0.4998, 0.7341], ["O", 0.1078, 0.3813, 0.794], ["Y", 0.95, 0.6176, 0.8697], ["O", 0.2735, 0.2652, 0.7905], ["Y", 0.6484, 0.4663, 0.6398], ["O", 0.8551, 0.3407, 0.9062], ["O", 0.0321, 0.1908, 0.7296], ["O", 0.8532, 0.6724, 0.9599], ["Y", 0.2418, 0.8267, 0.8215], ["O", 0.6989, 0.0903, 0.8587], ["O", 0.6452, 0.6299, 0.7295], ["O", 0.6244, 0.857, 0.7994], ["O", 0.1424, 0.3148, 0.9634], ["O", 0.8253, 0.6495, 0.6204], ["O", 0.4482, 0.9828, 0.8024], ["Y", 0.3056, 0.3549, 0.9341], ["O", 0.4437, 0.7824, 0.8506], ["Y", 0.351, 0.1302, 0.7722], ["O", 0.183, 0.8301, 0.9617], ["Y", 0.2697, 0.5668, 0.8758], ["O", 0.647, 0.3203, 0.9594], ["In", 0.5057, 0.4311, 0.8772], ["O", 0.7611, 0.7813, 0.6802], ["O", 0.0219, 0.6799, 0.9128], ["Y", 0.1175, 0.6669, 0.6462], ["Y", 0.5122, 0.725, 0.6426], ["O", 0.6616, 0.8415, 0.964], ["O", 0.0259, 0.0257, 0.6198], ["O", 0.1093, 0.4963, 0.6759], ["O", 0.8731, 0.3666, 0.7373], ["In", 0.631, 0.812, 0.7066], ["In", 0.1885, 0.2951, 0.8258], ["O", 0.645, 0.4577, 0.6848], ["Y", 0.029, 0.8476, 0.9402], ["O", 0.8394, 0.1697, 0.6186], ["In", 0.9896, 0.3212, 0.9368], ["O", 0.3556, 0.3311, 0.7377], ["O", 0.5874, 0.9254, 0.6759], ["O", 0.5738, 0.298, 0.7797], ["O", 0.4804, 0.1145, 0.6715], ["O", 0.6658, 0.3029, 0.6213], ["O", 0.1696, 0.8519, 0.6212], ["O", 0.5522, 0.3263, 0.8478], ["O", 0.5098, 0.9825, 0.6194], ["O", 0.6748, 0.8832, 0.9076], ["In", 0.6387, 0.0312, 0.8183], ["O", 0.2962, 0.3153, 0.6814], ["Y", 0.4527, 0.8399, 0.7683], ["Y", 0.8992, 0.8445, 0.6445], ["Y", 0.7014, 0.7383, 0.7704], ["O", 0.9759, 0.6991, 0.73], ["O", 0.081, 0.3621, 0.8545]]}, "definitions": "The barrier for holes is the channel's valence edge less the insulator's, and that for electrons is the insulator's conduction edge less the channel's. By our own rule, the glass's valence edge passes over one filled level for every 20 anions, which in oxides usually puts it 0.2 to 0.7 eV under the highest, and with nitrogen can put it further. Its conduction edge passes over up to as many empty levels that are spread over fewer than ten atoms.", "run_times": ["r²SCAN and HSE06 on the channel's crystal (4 atoms): 11 s on 16 vCPUs (Intel Xeon).", "melt, quench and vibrations of the glass with PET-MAD, 6 runs (105 atoms): 1,667 to 2,089 s each on 4 vCPUs (AMD EPYC).", "r²SCAN relaxation of the glass in the DFT code, 6 runs (105 atoms): 110 to 444 s each on 16 vCPUs (AMD EPYC, Intel Xeon).", "levels of the glass in the DFT code, once with HSE06 and twice with dielectric-dependent PBE0, 6 runs (105 atoms): 221 to 501 s each on 16 vCPUs (AMD EPYC, Intel Xeon).", "melt and quench of the insulator on the channel with PET-MAD, 10 runs (287 atoms): 706 to 2,665 s each on 16 vCPUs (AMD EPYC, Intel Xeon).", "r²SCAN relaxation of the stack in the DFT code, 10 runs (377 atoms): 378 to 695 s each on 16 vCPUs (AMD EPYC)."]}